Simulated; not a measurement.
{"formula": "Sb2Se3", "space_group": "P2_1/c", "property": "surface energy and band edges", "of": {"face": "(0 1 0)", "termination": "Se, with Se at 0.16 Å and 2 Sb at 0.89 Å beneath it as cut"}, "method": {"name": "r²SCAN+rVV10 on a slab, with HSE06 for the band edges that are marked so", "program": "dft", "known_error": "In our tests on ten faces, ionisation energies were on average 0.4 eV off in HSE06 and 0.8 in r²SCAN, and up to 1.1 and 1.7 too low (MgO), and seven faces' affinities 0.3 and 0.4 eV off on average, and up to 0.9 and 1.2; the surface energy is untested."}, "notes": ["Layers, chains or molecules can stay where the learned potential left them, with forces under the limit, so the outer atoms' moves are unsure.", "The cut breaks no bond between nearest neighbours.", "The slab is bare and stoichiometric. A learned potential (PET-OMat) chose its cut and starting positions, from which r²SCAN+rVV10 relaxed it, with its middle held. A reconstruction may have been missed.", "The values leave out spin–orbit coupling.", "The remaining notes are on the crystal's structure and ground state.", "Without spin–orbit coupling, a narrow gap in r²SCAN+rVV10 of a compound of Sb, Te, Hg or Tl can be too wide as well as too narrow."], "caution": "The crystal's structure or ground state is in some doubt; see the notes after the results.", "structure": {"cell": {"a": 4.282, "b": 10.232, "c": 13.724, "beta": 107.64}, "sites": [["Sb", "4e", 0.0932, 0.1746, 0.4886], ["Sb", "4e", 0.3639, 0.1816, 0.76], ["Se", "4e", 0.0968, 0.606, 0.6015], ["Se", "4e", 0.3455, 0.0909, 0.345], ["Se", "4e", 0.4089, 0.7021, 0.3798]], "relaxed_in": "r²SCAN+rVV10", "starting_structure": "a calculated one from the Open Quantum Materials Database", "slab": {"atoms": 40, "thickness_A": 20.5, "surface_cell": {"a": 4.28, "b": 13.08, "gamma": 90.5}}}, "values": {"surface_energy_J_per_m2": 0.2, "cleavage_energy_meV_per_A2": 25.3, "ionisation_energy_eV": 5.32, "electron_affinity_eV": 4.2, "ionisation_energy_hse06_eV": 5.52, "electron_affinity_hse06_eV": 4.06, "gap_at_face_eV": 1.12, "tensile_surface_stress_averaged_over_directions_N_per_m": 0.0, "outer_atoms_move_out_from_slab_middle_A": {"Se": -0.03}}, "measured": ["Measured on Sb2Se3 (Pnma): electron affinity 4.15 eV.", "Measured on Sb2Se3 (orthorhombic, Pbnm setting, Pnma): ionisation energy 5.13 eV ((100) face, XPS valence band edge and secondary electron cut-off)."], "ground_state": {"method": "r²SCAN+rVV10", "program": "dft", "energy_above_hull_meV_per_atom": 25, "magnetic_order": "none"}, "notes_on_the_results": {"notes": ["The remaining notes are on the crystal's structure and ground state.", "The crystal lies 25 meV per atom above another structure of this formula, a measured one (COD 1537807) in space group Pnma, whose strongest bonds, judged by their lengths, form chains."]}, "run_times": {"this_property": ["The learned potential PET-OMat, first guess at the structure, which DFT may not use (20 atoms): 17 s on 4 vCPUs (AMD EPYC).", "The learned potential PET-OMat, screening and relaxations of candidate slabs, 3 runs (at most 128 atoms): from 2.0 min (1 face) to 6.7 min (14 faces) on 16 vCPUs (AMD EPYC), summing to 11 min.", "r²SCAN+rVV10 relaxation in a fixed cell, 8 runs (cell with vacuum): from 20 s (40 atoms, 8 k-points, 5 steps) to 6.8 min (100 atoms, 6 k-points, 6 steps) on 16 vCPUs, summing to 22 min.", "r²SCAN+rVV10 single point, 12 runs: from 8 s (20 atoms, 30 k-points) to 2.0 min (100 atoms, 7 k-points, cell with vacuum) on 16 vCPUs, summing to 9.3 min.", "r²SCAN+rVV10 single point, 2 runs (20 atoms): 8 s (3 k-points, cell with vacuum) and 17 s (28 k-points) on 4 vCPUs (AMD EPYC).", "r²SCAN+rVV10 single point with band energies, 5 runs: from 11 s (20 atoms, 32 k-points, bands at 1 k-point) to 5.9 min (100 atoms, 7 k-points, bands at 16 k-points, cell with vacuum) on 16 vCPUs (Intel Xeon), summing to 17 min.", "r²SCAN+rVV10 single point with band energies (20 atoms, 12 k-points, bands at 1 k-point): 9 s on 4 vCPUs (AMD EPYC).", "HSE06 single point with band energies (20 atoms, 32 k-points, bands at 4 k-points): 64 s on 32 vCPUs (AMD EPYC).", "HSE06 single point, 3 runs (cell with vacuum): from 41 s (20 atoms, 3 k-points) to 15 min (60 atoms, 4 k-points) on 16 vCPUs (Intel Xeon), summing to 19 min.", "Together these used 22 vCPU-hours.", "These runs were for 4 cuts of its faces together."]}}